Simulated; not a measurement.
{"property": "adsorption energy", "adsorbate": "WF6", "adsorbate_name": "tungsten hexafluoride", "adsorbate_formula": "F6W", "surface": "W(110), with half a layer of O in threefold hollows (2×1)", "series": ["Adsorption of compounds of W on W(110), with half a layer of O in threefold hollows (2×1), changing the ligands", "Adsorption of the compounds MF6 on W(110), with half a layer of O in threefold hollows (2×1), changing the central atom M", "Adsorption of WF6 on metals with adsorbed O, changing the metal, with its usual cover of O"], "definition": "The energy of the slab with one adsorbate, less those of the relaxed clean slab and the free adsorbate, so that a negative one means binding. It has no zero-point, thermal or spin–orbit term.", "method": "Plane-wave PAW DFT, with a dipole correction and Gaussian smearing of 0.2 eV, extrapolated to none. r²SCAN+rVV10 relaxed the slabs at a cutoff of 570 eV with a Γ-centred 3×3 mesh. rev-vdW-DF2 and vdW-DF2 each relaxed the lowest structure and its references again, with no search of its own (so a looser form may be lower in it) and with the slab scaled to its own lattice, at 510 eV (570 for vdW-DF2). The free adsorbate is in a box, at Γ with 0.01 eV of smearing. The DFT code's cutoffs are the middle of a smooth edge, and its single points have its search for lower electronic states. Its runs with the adsorbate are spin-polarised, with a free moment.", "slab": "The slab was cut from the bulk crystal, with 4 atomic layers. The lowest 2 are held at the bulk's places. Its cell has 64 W and 8 O, and one adsorbate on one side, which is 0.88 per nm².", "search": "The learned potential PET-MAD with D3 and another learned potential proposed poses from 240 starts and 48 further moves. DFT took a few steps in 11 trials, and went on to relax 5. The search was for the whole molecule, and didn't look for its reactions, whose products may lie much lower. DFT also started from the structure that was found for MoF6 on the same slab, with its metal replaced. Starts were put in contact, so a barrier may lie between the gas and a structure here.", "known_errors": "This sort of face wasn't checked against measurements. On others r²SCAN+rVV10 mostly bound small adsorbates too strongly, with mean errors of 23% for atoms, radicals and CO on bare metals, 31% for other molecules there and 41% on bare conducting compounds. Against the RPA on its own structures, on Cu, Ru, Mo and TiN, r²SCAN+rVV10 bound molecules more strongly by 0.42 eV on average (44%, in 38 cases), and atoms and radicals by 0.45 eV (12%, in 17). rev-vdW-DF2 did so by 21% and 13%. In 70 random cases, two searches that were at least as thorough as this one differed by over 0.05 eV in five (by up to 1.2 eV, or about 50%), and in a sixth only one of them found a minimum with the molecule whole. So a lower structure is missed in a few per cent or more. In 25 cases, 1.3 to 2 times the area moved the energy by 0.02 eV on average (1%), and 0.19 at most. On ten metallic faces two more held layers moved CO's and O's energies by 0.06 eV on average (2%), and by 0.13 at most.", "adsorption_energy_eV": {"r²SCAN+rVV10": -0.76, "rev-vdW-DF2": -0.39, "vdW-DF2": -0.54}, "agreement": "The 3 functionals agree on the sign. They span 0.37 eV, or 49% of r²SCAN+rVV10's value.", "log10_of_the_desorption_rate_per_s": {"about": "Only an estimate, which takes the binding energy for the barrier. Its prefactor of 1e16 per second is assumed, and could be off by two or three powers of ten. Each 0.1 eV of error in the energy is about another, and r²SCAN+rVV10 mostly binds too strongly, so the true rate is probably higher, and may lie outside the range. A reaction may come first.", "150 °C": {"r²SCAN+rVV10": 7, "range_over_the_functionals": [7, 11]}, "300 °C": {"r²SCAN+rVV10": 9, "range_over_the_functionals": [9, 13]}}, "in_r²SCAN+rVV10": {"geometry": {"about": "A bond here is a distance within 0.4 Å of the sum of two covalent radii, or 0.3 Å with H.", "binding": "2 of its F are each bonded to 1 W of the surface.", "bonds_to_the_surface": {"adsorbate F (which had bonds to 1 W) to surface W (which had 1 O among its neighbours)": {"ang": [2.23, 2.26], "bond_index_ICOBI": [0.21, 0.2]}}, "height_of_its_lowest_F_over_the_outermost_O_ang": 1.08, "its_most_changed_bonds_free_and_adsorbed_ang": {"W–F": [[1.838, 2.005], [1.838, 2.003], [1.838, 1.852], [1.838, 1.852]]}, "largest_move_in_the_slab_but_for_H_ang": {"W": 0.11}, "shortest_distance_to_its_periodic_images_ang": 7.69}, "parts_of_the_energy_eV": {"straining_the_slab": 0.21, "straining_the_adsorbate": 0.81, "joining_the_two_in_those_shapes": -1.78}, "rVV10's_term_within_the_whole_eV": -0.43, "bader_charges_e": {"net_on_the_adsorbate's_atoms": -0.69, "at_its_closest_bonds_before_and_after": {"adsorbate F (which had bonds to 1 W)": [-0.58, -0.73], "surface W (which had 1 O among its neighbours)": [0.38, 0.6]}}, "dipole_of_the_free_adsorbate_debye": 0.0, "work_function_clean_and_covered_eV": [5.13, 5.66], "d_band_centre_of_the_clean_site_from_the_fermi_level_eV": {"W": -0.18}, "moments_muB": {"free_adsorbate": 0.0, "clean_slab": 0.0, "slab_with_the_adsorbate": 0.82, "of_which_on_the_adsorbate_by_hirshfeld": 0.81}, "other_relaxed_structures": [{"binding": "Its W is bonded to 1 O of the surface; 2 of its F are each bonded to 1 W of the surface.", "closest_bonds": ["adsorbate W (which had bonds to 6 F) to surface O (which had bonds to 3 W), 2.02 Å", "adsorbate F (which had bonds to 1 W) to surface W (which had 1 O among its neighbours), 2.14 Å"], "spin": "Unlike the main structure, this one was calculated without spin, and wasn't tested for a magnetic state.", "energy_from_the_same_zero_eV": -0.65}], "structure": {"about": "In Å, from the slab's nearest atom, with z along the outward normal.", "cell_ang": [[10.951, 0.0, 0.0], [-3.65, 10.325, 0.0], [0.0, 0.0, 29.0]], "adsorbate": ["W -0.97 1.08 3.67", "F -1.54 2.29 4.96", "F -0.49 -0.16 2.17", "F -1.41 2.32 2.16", "F -2.66 0.40 3.43", "F 0.72 1.77 3.58", "F -0.52 -0.16 4.97"], "nearest_atoms_of_the_slab": ["W 0.00 0.00 0.00", "W -0.91 2.61 -0.02", "O 1.53 0.93 1.09", "O 0.62 3.51 1.09", "O -4.04 0.87 1.07", "W -3.54 2.52 -0.06", "W -2.64 -0.07 -0.07", "O -3.11 -1.72 1.09", "O 2.35 -1.70 1.09", "W -1.70 -2.65 -0.05", "W 0.93 -2.55 -0.10", "W -1.80 5.21 -0.11", "O -4.94 3.45 1.08"]}}, "as_the_other_functionals_relaxed_it": {"rev-vdW-DF2": {"lattice_longer_by_percent": 0.3, "binding": "1 of its F is bonded to 1 W of the surface.", "bond_from_its_F_to_W_ang": 2.44}, "vdW-DF2": {"lattice_longer_by_percent": 2.7, "bond_from_its_F_to_W_ang": 2.44}}, "orbital_levels_from_the_vacuum_eV": {"about": "An empty level within 1.2 eV of the vacuum is left out.", "r²SCAN+rVV10": {"free_adsorbate": {"highest_filled": -11.17, "lowest_empty": -5.23}}}, "runs_below": "They are those on the slab with its adsorbate, and any that ran out of memory. The references' had like inputs, and are left out with their warnings. The first steps were stopped after six on purpose, which the DFT code can call a failure.", "run_times": ["relaxations with a learned potential, and not DFT (79 atoms): 27 s on one shared H100.", "search for poses with the learned potential PET-MAD-S 1.6.0 and D3 (79 atoms): 507 s on 16 vCPUs (AMD EPYC).", "r²SCAN+rVV10 first steps from several poses in the DFT code, 3 runs (79 atoms): 1,287 to 2,554 s each on 8 vCPUs (AMD EPYC).", "r²SCAN+rVV10 relaxation, 3 runs (79 atoms): 137 to 425 s each on 8 vCPUs (AMD EPYC).", "r²SCAN+rVV10 relaxation (79 atoms): 548 s on 16 vCPUs (AMD EPYC).", "run in the DFT code that needed more memory: 691 s on 16 vCPUs (AMD EPYC).", "r²SCAN+rVV10 single point (79 atoms): 1,004 s on 32 vCPUs (Intel Xeon).", "r²SCAN+rVV10 single point (79 atoms): 190 s on 16 vCPUs (AMD EPYC).", "run in the DFT code that needed more memory: 581 s on 8 vCPUs (Intel Xeon).", "rev-vdW-DF2 relaxation (79 atoms): 793 s on 16 vCPUs (AMD EPYC).", "rev-vdW-DF2 single point (79 atoms): 301 s on 16 vCPUs (AMD EPYC).", "vdW-DF2 relaxation (79 atoms): 667 s on 16 vCPUs (Intel Xeon).", "vdW-DF2 single point (79 atoms): 246 s on 32 vCPUs (AMD EPYC)."]}